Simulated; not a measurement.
{"formula": "InAlAs2", "space_group": "I-42d", "property": "point defect", "of": {"defect": "As vacancy"}, "method": {"name": "r²SCAN+rVV10 supercell at one k-point, searched from several starting structures in PBEsol, corrected for its size, and set against HSE06's band edges", "program": "VASP 6.6.1, with our DFT code for the band edges and the permittivity, and pydefect 0.10.1 for the correction", "known_error": "Seven anion vacancies' levels were 0.6 eV from measured ones on average; formation energies were 0.5 eV off for Schottky and Frenkel pairs, nearly all in halides, and a like calculation of neutral oxygen vacancies was 0.8 eV off."}, "notes": ["Charges from +3 to −3 were calculated, in a supercell of 48 atoms whose images lie 11.0 Å apart. There, at one mean-value k-point, away from Γ, VASP relaxed 19 defect structures with PBEsol, and then, with r²SCAN+rVV10, the best at each charge that the defect held. A relaxation stops, often at its first step in the second functional, once it is predicted to gain under 4 meV more in the first or 8 meV in the second, and that gain is counted. One that runs out of steps may have up to 50 meV left. The size correction (after Kumagai and Oba) uses a static permittivity of 12.2 to 12.3 by axis.", "The remaining notes are on the crystal's structure and ground state.", "The gap in r²SCAN+rVV10 is typically 20 to 30% too narrow, by our tests."], "caution": "Some of these results are doubtful; see the notes after them.", "values": {"host_band_gap_eV": 1.64, "stable_charges": [1, -1], "further_charges_may_be_stable": true, "transition_levels": [{"charges": "+1/-1", "above_valence_band_eV": 1.15, "below_conduction_band_eV": 0.49}], "formation_energy_with_fermi_level_at_valence_band_top_eV": {"+3": 1.81, "+2": 1.93, "+1": 1.67, "0": 2.83, "-1": 3.98, "-2": 5.68, "-3": 7.43}, "formation_energy_with_fermi_level_in_mid_gap_eV": 2.49, "growth_for_these_energies": {"favours_the_defect": "most", "chemical_potentials_from_elements_at_0_K_eV": {"As": -0.72}, "in_equilibrium_with": ["elemental In", "solid AlAs from the Materials Project"]}, "opposite_growth": {"chemical_potentials_from_elements_at_0_K_eV": {"As": 0.0}, "in_equilibrium_with": ["elemental As"], "adds_to_formation_energy_eV": 0.72}, "capture_of_a_carrier": {"charge_before": -1, "captures": "hole", "zero_phonon_line_eV": 1.15, "relaxation_energy_eV": 0.49, "mean_phonon_energy_meV": 16, "huang_rhys_factor": null, "classical_barrier_to_nonradiative_capture_eV": 0.22, "emission_peak_if_radiative_eV": 0.65, "emission_width_at_300_K_eV": 0.38}}, "structure": {"cell": {"a": 5.871, "c": 11.689}, "sites": [["In", "4a", 0, 0, 0], ["Al", "4b", 0, 0, 0.5], ["As", "8d", 0.2761, 0.25, 0.125]], "relaxed_in": "r²SCAN+rVV10", "starting_structure": "a calculated one from the Alexandria database"}, "ground_state": {"method": "r²SCAN+rVV10", "program": "our DFT code", "energy_above_hull_meV_per_atom": 0, "magnetic_order": "none"}, "notes_on_the_results": {"notes": ["Aligned by the mean electrostatic potential, HSE06's valence-band top lies 0.19 eV below r²SCAN+rVV10's, and its conduction-band bottom 0.11 eV above r²SCAN+rVV10's, whose gap is 1.34 eV with the supercell's settings. Unless it is said below, a deep level stays put while those edges move, so its depth changes by that edge's shift.", "The level (+1/−1) takes more than one electron at once, but there the charge 0 lies 0.01 eV higher, so near that a negative U isn't shown.", "At a charge of +1, its 2 nearest Al (at first 2.45 Å away) move about 0.4 Å outwards, and its 2 nearest In (at first 2.63 Å away) move about 0.45 Å inwards. At a charge of −1, its 2 nearest Al (at first 2.45 Å away) move about 0.4 Å inwards, and its 2 nearest In (at first 2.63 Å away) move about 0.35 Å inwards.", "At a charge of +3 it or the atoms near it can rearrange, but the best such structure that was found misses being stable by 0.14 eV where it comes nearest: its 2 nearest Al (at first 2.45 Å away) move about 0.55 Å outwards, and its 2 nearest In (at first 2.63 Å away) move about 0.5 Å outwards.", "At a charge of −1 the defect can capture a hole from the valence-band top, which frees 1.15 eV. The atoms then move, by 12.7 amu^½ Å in mass-weighted distance, and give 0.49 eV to phonons, so the emission peaks at 0.65 eV. Of that relaxation, 0.03 eV is the correction for the cell's size, mostly for the ions' polarisation beyond it. The motion and its forces are only those within the cell. By the forces that set off that motion, the phonons' mean energy is 16 meV, and so the Huang–Rhys factor is 30. That makes the band 0.21 eV wide at half its height in the cold, and 0.38 eV at 300 K. The two states' parabolas cross 0.22 eV up, which is the classical barrier to capture without light. Any error in HSE06's gap passes into these energies. This capture is at the level (0/−1), 1.15 eV above the valence-band top and 0.49 eV below the conduction-band bottom. That isn't among the levels above, since the state at a charge of 0 misses being stable by 0.01 eV where it comes nearest. In that state, with one unpaired electron and 34% of the atoms' spin on one In, its 2 nearest Al (at first 2.45 Å away) move by up to 0.4 Å outwards and 0.1 Å inwards, and its 2 nearest In (at first 2.63 Å away) move by 0.3 to 0.7 Å inwards. Stiff modes rule the phonons' mean energy, and far softer ones the atoms' motion, so that Huang–Rhys factor can't be trusted. In our tests in GaN, this method's emission peaks were 0.15 to 0.9 eV too low.", "The size correction reaches 1.6 eV, so the energy at a charge of −3 is less sure.", "The remaining notes are on the crystal's structure and ground state.", "An estimate puts this formula's other structure higher. It rests on a stored DFT result in our DFT code's r²SCAN, shifted by a fit to the scale of our DFT code's r²SCAN+rVV10. Only the shift depends on a structure that a learned potential relaxed."]}, "run_times": {"this_property": ["Our DFT code, r²SCAN single point, 2 runs (8 atoms): 7 s (75 k-points) and 9 s (200 k-points) on 4 vCPUs (AMD EPYC).", "Our DFT code, r²SCAN single point with band energies, 3 runs (8 atoms): from 5 s (5×5×5 k-mesh, bands at 4 k-points) to 12 s (75 k-points, bands at 49 k-points) on 4 vCPUs (AMD EPYC), summing to 26 s.", "Our DFT code, HSE06 single point with band energies (8 atoms, 75 k-points, bands at 3 k-points): 39 s on 16 vCPUs (AMD EPYC).", "Our DFT code, r²SCAN DFPT Γ-point phonons, permittivity and Born charges with their ground state (8 atoms, 147 k-points, 8×8×8 k-mesh for the density and further k-points of its own for the field's response): 49 s on 16 vCPUs (AMD EPYC).", "pydefect, finite-size charge corrections, 23 runs: 2 s each on 4 vCPUs (AMD EPYC), summing to 46 s.", "Its runs, timed or not, include those on the perfect crystal, and any on an element, but not those behind its hull of competing phases."]}}